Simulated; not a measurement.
{"formula": "Tl3InBr4", "space_group": "I4/mmm", "property": "electric field gradients and quadrupole couplings", "method": {"name": "r²SCAN+rVV10", "program": "dft", "known_error": "In our tests on 74 crystals, 83 quadrupole couplings of various elements lay typically 10% from the measured ones, and within 25% four times in five, though small ones can be far off."}, "notes": ["The gradients are for atoms at rest. Vzz is the tensor's principal value of largest size. A coupling is the size of eQVzz/h, for the isotope's tabulated quadrupole moment Q (Stone, IAEA, INDC(NDS)-0833, 2021). A site's number counts its element's sites in the structure's order.", "Spin–orbit coupling is left out, which can move the gradients at and beside Tl and In. In our tests it moved some heavy elements' by next to nothing, and Bi's in Bi₂Se₃ by over half.", "We haven't compared a gradient at Tl1 and Tl2 with measurement, so the known error doesn't cover it.", "The remaining notes are on the crystal's structure and ground state.", "Without spin–orbit coupling, the gap in r²SCAN+rVV10 of a halide of Tl or Pb is typically about 10% too narrow.", "With spin–orbit coupling a gap in r²SCAN+rVV10 is usually too narrow, so it needn't be nearer the real one than the gap without."], "values": {"sites": {"Tl1": {"Vzz_1e21_V_per_m2": -0.129, "asymmetry": 0.0}, "Tl2": {"Vzz_1e21_V_per_m2": 0.038, "asymmetry": 0.0}, "In": {"Vzz_1e21_V_per_m2": 0.052, "asymmetry": 0.0, "isotope": "115In", "quadrupole_coupling_size_MHz": 0.974, "highest_NQR_line_MHz": 0.162}, "Br1": {"Vzz_1e21_V_per_m2": 1.07, "asymmetry": 0.08, "Vzz_axis": "at right angles to c (towards a neighbouring In)", "isotope": "79Br", "quadrupole_coupling_size_MHz": 7.98, "highest_NQR_line_MHz": 4.0}, "Br2": {"Vzz_1e21_V_per_m2": 0.58, "asymmetry": 0.0, "Vzz_axis": "along c (along its bonds to In and Tl)", "isotope": "79Br", "quadrupole_coupling_size_MHz": 4.3, "highest_NQR_line_MHz": 2.15}}}, "structure": {"cell": {"a": 6.59, "c": 13.178}, "sites": [["Tl", "2a", 0, 0, 0], ["Tl", "4d", 0, 0.5, 0.25], ["In", "2b", 0, 0, 0.5], ["Br", "4c", 0, 0.5, 0], ["Br", "4e", 0, 0, 0.2512]], "relaxed_in": "r²SCAN+rVV10", "starting_structure": "a calculated one from the Alexandria database"}, "ground_state": {"method": "r²SCAN+rVV10", "program": "dft", "energy_above_hull_meV_per_atom": 44, "magnetic_order": "none"}, "notes_on_the_results": {"notes": ["By Löwdin's projections, Br1's p orbital along the axis of Vzz holds 1.78 electrons, and the two across it 1.79 each on average; Br2's p orbital along the axis of Vzz holds 1.78 electrons, and the two across it 1.79 each on average. These counts move charge from anions to cations, so they compare only between sites with like neighbours, and to about 0.03 electron. In our tests an imbalance of under 0.2 electron followed the gradient poorly."]}, "run_times": {"this_property": ["r²SCAN+rVV10 single point with electric field gradients (8 atoms, 147 k-points): 9 s on 4 vCPUs (AMD EPYC).", "r²SCAN+rVV10 single point (8 atoms, 147 k-points): 11 s on 4 vCPUs (AMD EPYC).", "Together these used 80 vCPU-seconds."]}}